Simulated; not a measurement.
{"formula": "InGeO3", "space_group": "P-31m", "property": "self-trapping of a carrier as a small polaron", "of": {"carrier": "electron"}, "method": {"name": "r²SCAN supercell at one k-point, searched from several distortions in PBEsol, with the carrier's self-interaction avoided by taking its energy from an orbital of the distorted, neutral cell and its forces from a run with a twentieth of it", "program": "VASP 6.6.1, with our DFT code for the permittivities", "known_error": "In 34 cases in oxides and halides, of which only three were free holes, it agreed with measurement on whether a carrier traps itself."}, "notes": ["A starting distortion around a single atom was calculated for In and Ge, and for no other element.", "The remaining notes are on the crystal's structure and ground state.", "The gap of an oxide of Zn, Cd, In or tetravalent Sn in r²SCAN is often half the real one."], "structure": {"cell": {"a": 5.316, "c": 5.959}, "sites": [["In", "2c", "1/3", "2/3", 0], ["Ge", "2e", 0, 0, 0.2967], ["O", "6k", 0.317, 0, 0.1973]], "relaxed_in": "r²SCAN", "starting_structure": "a calculated one from the Alexandria database"}, "values": {"trapping_energy_eV": 0.0}, "ground_state": {"method": "r²SCAN", "program": "our DFT code", "energy_above_hull_meV_per_atom": 82, "magnetic_order": "none"}, "notes_on_the_results": {"notes": ["The supercell has 80 atoms, and its images lie 10.6 Å apart. In that cell, at one mean-value k-point, away from Γ, VASP relaxed five starting distortions with PBEsol, in which none bound the electron, and then the likeliest of them with r²SCAN. In r²SCAN, at that k-point, the undistorted cell's lowest empty orbital is 40% on O, 32% on Ge and 29% on In, counting only what lies within spheres about the atoms, which would miss much of it if it is s-like.", "No self-trapped electron was found. From the likeliest starting structure it spread too far to count as localised in both functionals, even when the forces that it exerts on the atoms were artificially increased. So the trapping energy is given as 0. A large polaron, wider than the cell, isn't ruled out."]}, "run_times": {"this_property": ["Our DFT code, r²SCAN single point (10 atoms, 81 k-points): 6 s on 4 vCPUs (AMD EPYC).", "Our DFT code, r²SCAN DFPT Γ-point phonons, permittivity and Born charges with their ground state (10 atoms, 5×5×5 k-mesh, further k-points of its own for the field's response): 1.7 min on 4 vCPUs (Intel Xeon 6975P-C).", "pydefect, finite-size charge corrections: 2 s on 4 vCPUs (AMD EPYC)."]}}